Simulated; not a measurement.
{"formula": "FeCoGa2", "space_group": "P4/mmm", "property": "magnetic moments under pressure", "method": {"name": "r²SCAN, from cells of slightly less and more volume with the shape and atoms relaxed, at 0 K", "program": "dft", "known_error": "In our tests of r²SCAN on three strongly magnetic metals, the net moment's fall with pressure was within 12% of the measured one in two of them, but three times too small in YFe₂, and in 29 crystals whose d ln m/d ln V was 1 or more, another meta-GGA found no magnetic order in half, and typically differed by a factor of two in the rest."}, "notes": ["The remaining notes are on the crystal's structure and ground state.", "r²SCAN puts the magnetic metals Cr, Fe and Co too low in energy beside many of their compounds, so one that has been made can seem unstable, most of all where that element is among its competing phases.", "r²SCAN can give a metal moments that are too large, or that the real one lacks, and can choose the wrong order."], "caution": "The crystal's structure or ground state is in some doubt; see the notes after the results.", "values": {"log_moment_slope_with_log_volume": 1.8, "hydrostatic_bulk_modulus_GPa": 147}, "structure": {"cell": {"a": 2.786, "c": 6.301}, "sites": [["Fe", "1a", 0, 0, 0], ["Co", "1b", 0, 0, 0.5], ["Ga", "2h", 0.5, 0.5, 0.2623]], "relaxed_in": "r²SCAN", "starting_structure": "a calculated one from the Alexandria database"}, "ground_state": {"method": "r²SCAN", "program": "dft", "energy_above_hull_meV_per_atom": 93, "magnetic_order": "antiferromagnetic", "kind_of_order_is_decided_in_this_method": false}, "notes_on_the_results": {"notes": ["With 2% less and more volume (steps of 0.02 in ln V), and the shape and atoms relaxed, in the same magnetic order, the pressure changes by +3.08 and −2.78 GPa, which is a bulk modulus of 147 GPa. Each 1% of volume changes a by 0.28% and c by 0.44%.", "The integral of the spin density's size, which is 0.89 μB per atom, changes by −3.58% when squeezed and by +3.61% when stretched, so d ln m/d ln V is 1.80.", "The remaining notes are on the crystal's structure and ground state.", "Learned potentials relaxed some other structures of this formula and put them higher, and DFT didn't calculate them, so one may still be lower.", "The magnetic order is undecided, since the lowest states are too close to rank with confidence.", "Against the structure on which the magnetic orders were first compared, the lowest one's relaxation strains the crystal by up to 3.3% and shifts atoms by up to 0.05 Å."]}, "run_times": {"this_property": ["r²SCAN relaxation in a fixed cell, 5 runs (8 atoms, 968 k-points, spin-polarised): from 13 s (3 steps) to 25 s (1 step) on 16 vCPUs, summing to 81 s."]}}